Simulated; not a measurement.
{"formula": "LaAu2InGe", "space_group": "P4/nmm", "property": "optical response and colour of a metal", "method": {"name": "r²SCAN", "program": "dft", "known_error": "In our tests on 21 metals, its reflectance near 633 nm missed the measured one by 4 percentage points in the median, but by 19 to 28 in copper, TiN and AuAl₂, and in an earlier test by 38 in VN."}, "notes": ["The spectrum is that of independent particles, without local fields or spin–orbit coupling. The free electrons' damping isn't calculated, but taken as 0.1 eV. The transitions between bands are smeared by 0.1 eV, and their lifetimes, which would smooth peaks and dips, are left out.", "A reflectance is a flat surface's at normal incidence, and the colour is that of its mirror reflection in daylight. They and ε are means over polarisations. The film is free-standing and has that mean ε, and the sunlight is AM1.5G. The sphere is far smaller than the wavelength, and a value for a range is a mean over photon energy.", "r²SCAN puts the filled d bands of Au too high, so any transitions from them begin too low, in a true metal by some tenths of an eV. r²SCAN misplaces the f levels of La, so the transitions from or to them are unreliable.", "The lowest plasmon is taken as the first energy at which ε₁ rises through zero with an ε₂ under 2, or under 5 if that zero is sharp. The strongest peak of energy loss can lie far higher. Over 8 eV ε₁ often grazes zero, so the plasmon can be many eV wide, and another zero could have counted. Its energy hasn't been tested against measurement."], "values": {"unscreened_plasma_energy_of_free_electrons_eV": 4.85, "least_unscreened_plasma_energy_over_polarisations_eV": 4.76, "polarisation_of_plasmon_and_onset": "none, as they are those of the mean ε", "lowest_plasmon_eV": 12.29, "interband_onset_eV": null, "reflectance_percent": {"450 nm": 50, "550 nm": 52, "633 nm": 50, "650 nm": 50}, "permittivity_at_633_nm": {"ε1": 3.1, "ε2": 18}, "interband_ε2": {"0.5 eV": 35, "0.75 eV": 35, "1 eV": 21, "1.25 eV": 15, "1.5 eV": 16, "2 eV": 18, "3 eV": 13, "5 eV": 6.8}, "colour_CIELAB": {"L*": 77, "a*": -1, "b*": 1, "C*": 1}, "sunlight_absorbed_by_an_opaque_piece_percent": 44, "daylight_through_a_10_nm_film_percent": 25, "width_of_hyperbolic_range_eV": 0.0, "absorption_of_a_small_sphere_in_water_um2_per_um3": {"400 to 700 nm": 16, "700 to 1350 nm": 7.2}, "mean_interband_ε2_from_800_to_2500_nm": 24}, "structure": {"origin_choice": 2, "cell": {"a": 4.467, "c": 11.194}, "sites": [["La", "2c", 0.25, 0.25, 0.2265], ["Au", "2a", 0.75, 0.25, 0], ["Au", "2c", 0.25, 0.25, 0.6499], ["In", "2b", 0.75, 0.25, 0.5], ["Ge", "2c", 0.25, 0.25, 0.8721]], "relaxed_in": "r²SCAN", "starting_structure": "a guess, made by putting other elements into another crystal's structure, and relaxing or resizing it with learned potentials"}, "ground_state": {"method": "r²SCAN", "program": "dft", "energy_above_hull_meV_per_atom": 0, "magnetic_order": "none"}, "notes_on_the_results": {"notes": ["The free electrons' plasma energy is 4.85 eV (4.9 across c and 4.8 along c). The mean ε₁ first rises through zero at 1.43 eV, but with an ε₂ of 16 that is too damped to count as a plasmon. The lowest zero that is sharp, or has little loss, is the plasmon at 12.29 eV.", "Up to 8 eV, the mean ε₂ of the transitions between bands has a local peak of 18 at 2.1 eV. It is already over 1 at 0.3 eV, the lowest energy that is looked at, so no onset is given. A clear window, in which it stays under 1 just above the plasmon, is looked for only where the plasmon lies under 5 eV.", "At 633 nm, by axis, ε is 5.3 + 20i across c and −1.3 + 15i along c.", "The absorption of a small sphere of it in water has no strong, clear peak between 0.5 and 5 eV, but rises to 69 μm² per μm³ by 5 eV. The sphere's plasmon needs ε₁ near −3.5 and a small ε₂.", "From 1.32 eV to 2.22 eV, ε₁ is negative for one polarisation and positive for another, and that is the widest of several such stretches. But to count as hyperbolic it has to be larger in size than ε₂ in both, and no such range is 0.05 eV wide. Within that stretch it comes nearest at 1.56 eV, where ε is 5.4 + 17i across c and −5.4 + 17i along c."]}, "run_times": {"this_property": ["r²SCAN single point with independent-particle optics (10 atoms, 256 k-points, 128-point k-mesh for the optics, 166 bands, k·p interpolation between the k-points): 2.0 min on 4 vCPUs (AMD EPYC)."]}}